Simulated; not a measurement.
{"formula": "Nd2Rh3Ge5", "space_group": "Ibam", "property": "relaxed structure and formation energy", "method": {"name": "r²SCAN", "program": "our DFT code", "known_error": "On compounds of trivalent lanthanides with 4f in the core in our tests, it missed measured volumes by 1.5% and five formation enthalpies by 0.1 eV per atom on average. Its competing phases and elements may have used any of our builds. Put on one zero, their energies agreed within 0.13 meV per atom in nine of ten, but about one magnetic run in fifty ended in another state."}, "notes": ["The hull is built from a list of measured and predicted phases of these elements, in the same method. Most of those were relaxed by a learned potential and then loosely by DFT, which in a few left the potential's cell as it was.", "The states at the Fermi level are averaged over about 0.1 eV.", "A label such as Rh1 counts that element's sites, in the structure's order.", "The formation energy is relative to double hcp Nd, fcc Rh and diamond Ge.", "The relaxed crystal is itself among the listed phases, one from the Materials Project.", "Nd is calculated as trivalent, with its 4f electrons held in the core, so their moment and levels are left out. Its PAW file is pslibrary's, regenerated with an added f projector that was set by agreement with VASP.", "Holding 4f in the core leaves false steps in formation energy from one lanthanide to the next. The energy above the hull mostly cancels these steps. A frozen 4f shell overstates the lanthanides' contraction."], "caution": "Some of these results are doubtful; see the notes after them.", "values": {"formation_energy_eV_per_atom": -0.871, "energy_above_hull_meV_per_atom": 0, "band_gap_eV": 0.0, "states_at_fermi_level_per_eV_per_atom": 0.42, "unenhanced_sommerfeld_coefficient_mJ_per_K2_per_mol_of_atoms": 1.0, "density_g_per_cm3": 8.69, "volume_Å3_per_atom": 18.34, "magnetic_order_without_4f_moments": "antiferromagnetic", "kind_of_order_is_decided_in_this_method": false, "net_moment_without_4f_moments_μB_per_formula_unit": 0.0, "dimensions_of_bonding": 3, "is_polar": false, "nearest_neighbours_Å": {"Rh–Ge": 2.41, "Nd–Ge": 3.01}, "neighbours": {"Nd": "10 Ge at 3.01 to 3.29 Å and 7 Rh at 3.18 to 3.52 Å", "Rh1": "6 Ge (4 at 2.51 and 2 at 2.69 Å), 2 Rh at 3.02 Å and 4 Nd at 3.49 Å", "Rh2": "5 Ge (1 at 2.41, 2 at 2.47 and 2 at 2.51 Å) and 5 Nd at 3.18 to 3.52 Å", "Ge1": "4 Rh at 2.51 Å, 2 Ge at 3.02 Å and 4 Nd at 3.20 Å", "Ge2": "3 Rh (2 at 2.47 and 1 at 2.69 Å), 2 Ge at 2.66 Å and 4 Nd (2 at 3.27 and 2 at 3.29 Å) [2 more Ge at 3.02 Å]", "Ge3": "3 Rh (1 at 2.41 and 2 at 2.51 Å), 2 Ge at 2.66 Å and 4 Nd (1 at 3.01, 2 at 3.24 and 1 at 3.29 Å)"}, "lowest_mixture_of_other_formulas": [{"formula": "NdRhGe3", "space_group": "I4mm", "share_of_atoms": 0.5, "formation_energy_eV_per_atom": -0.734, "structure_is_by_analogy": true}, {"formula": "NdRh2Ge2", "space_group": "I4/mmm", "share_of_atoms": 0.5, "formation_energy_eV_per_atom": -0.964, "structure_is_from": "the Materials Project"}], "energy_above_that_mixture_meV_per_atom": -22}, "measured": ["Measured at an unlisted temperature, in space group C2/c: a = 11.610 Å, b = 12.133 Å, c = 5.929 Å and β = 119.70° (Salamakha et al., Journal of Alloys and Compounds 316, 220, 2001; COD 1526435). The relaxed volume is 1.1% larger. The relaxed crystal is more symmetric than the measured one: its cell's shape differs by strains of up to 1.9%, and its atoms are displaced by up to 0.09 Å.", "Measured on Nd2Ge5Rh3 (C2/c): volume 18.14 Å³/atom (diffraction)."], "structure": {"cell": {"a": 10.092, "b": 12.023, "c": 6.048}, "sites": [["Nd", "8j", 0.2311, 0.3673, 0], ["Rh", "4a", 0, 0, 0.25], ["Rh", "8j", 0.1069, 0.6404, 0], ["Ge", "4b", 0.5, 0, 0.25], ["Ge", "8g", 0, 0.2235, 0.25], ["Ge", "8j", 0.1589, 0.1, 0]], "relaxed_in": "r²SCAN", "before_relaxation": {"source": "a measured one from the Crystallography Open Database", "space_group": "C2/c", "cell": {"a": 11.61, "b": 12.133, "c": 5.929, "beta": 119.7}, "sites": [["Nd", "8f", 0.2234, 0.1345, 0.2303], ["Rh", "4e", 0, 0.5015, 0.25], ["Rh", "8f", 0.1018, 0.1413, 0.6144], ["Ge", "4e", 0, 0.0048, 0.25], ["Ge", "4e", 0, 0.2758, 0.25], ["Ge", "4e", 0, 0.7164, 0.25], ["Ge", "8f", 0.1635, 0.4014, 0.1655]]}}, "notes_on_the_results": {"notes": ["DFT reaches this structure both by itself and after a learned potential has taken the relaxation's first steps. No distortion of lower symmetry was looked for, except any that an order of spins or orbitals brings, so the crystal may be unstable against one.", "The crystal's relaxation began in space group C2/c with 20 atoms in the primitive cell, and ended within 0.03 Å of the higher symmetry of space group Ibam.", "No other structure of this formula was found to lie lower.", "The magnetic order is undecided, since the lowest states are too close to rank with confidence. DFT often gives a metal weak moments, outside its 4f shells, that the real one lacks, so this one's may not be real. In the real crystal, ordered 4f spins can induce such weak moments, and set their order."]}, "run_times": {"relaxation_and_ground_state": ["Our DFT code, r²SCAN single point, 3 runs (20 atoms): from 23 s (96 k-points, light settings) to 59 s (32 k-points, spin-polarised) on 4 vCPUs (AMD EPYC), summing to 2.0 min.", "Our DFT code, r²SCAN single point, 10 runs: from 15 s (20 atoms, 108 k-points, spin-polarised, light settings) to 3.4 min (40 atoms, 54 k-points, spin-polarised, light settings) on 16 vCPUs (AMD EPYC), summing to 9.1 min.", "Our DFT code, r²SCAN relaxation, 5 runs: from 18 s (20 atoms, 45 k-points, 6 steps) to 3.1 min (40 atoms, 128 k-points, spin-polarised, 4 steps) on 16 vCPUs (AMD EPYC), summing to 7.6 min.", "Our DFT code, r²SCAN single point with band energies (40 atoms, 128 k-points, bands at 197 k-points, spin-polarised): 5.4 min on 16 vCPUs (AMD EPYC).", "Together these used 6.0 vCPU-hours."]}}